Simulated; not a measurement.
{"formula": "Ti5NbO12", "space_group": "C2/m", "property": "magnetic moments under pressure", "method": {"name": "r²SCAN+U (U = 1.4 eV on Ti), from cells of slightly less and more volume with the shape and atoms relaxed, at 0 K", "program": "dft", "known_error": "In our tests of r²SCAN on three strongly magnetic metals, the net moment's fall with pressure was within 12% of the measured one in two of them, but three times too small in YFe₂, and in 29 crystals whose d ln m/d ln V was 1 or more, another meta-GGA found no magnetic order in half, and typically differed by a factor of two in the rest."}, "notes": ["The remaining notes are on the crystal's structure and ground state.", "r²SCAN+U can choose the wrong magnetic order, or give one to a crystal that really has none."], "caution": "Some of these results are doubtful; see the notes after them.", "values": {"log_moment_slope_with_log_volume": 1.98, "hydrostatic_bulk_modulus_GPa": 219}, "structure": {"cell": {"a": 8.862, "b": 6.575, "c": 7.19, "beta": 112.95}, "sites": [["Ti", "2a", 0, 0, 0], ["Ti", "4i", 0.3374, 0, 0.3284], ["Ti", "4i", 0.3376, 0, 0.8375], ["Nb", "2c", 0, 0, 0.5], ["O", "4g", 0, 0.3057, 0], ["O", "4i", 0.102, 0, 0.2952], ["O", "4i", 0.2306, 0, 0.0346], ["O", "4i", 0.434, 0, 0.6285], ["O", "8j", 0.168, 0.196, 0.6678]], "relaxed_in": "r²SCAN+U (U = 1.4 eV on Ti)", "starting_structure": "a calculated one from the Materials Project"}, "ground_state": {"method": "r²SCAN+U", "program": "dft", "energy_above_hull_meV_per_atom": 13, "magnetic_order": "ferromagnetic"}, "notes_on_the_results": {"notes": ["With 2% less and more volume (steps of 0.02 in ln V), and the shape and atoms relaxed, in the same magnetic order, the pressure changes by +4.67 and −4.09 GPa, which is a bulk modulus of 219 GPa. Each 1% of volume changes a by 0.31%, b by 0.40% and c by 0.34%, and the angles too.", "The integral of the spin density's size, which is 0.08 μB per atom, changes by −3.30% when squeezed and by +4.61% when stretched, so d ln m/d ln V is 1.98. The net moment changes by −0.004 and +0.003 μB per formula unit.", "Its elastic constants didn't settle whether the structure is mechanically stable, and these results are for it with its symmetry kept.", "The remaining notes are on the crystal's structure and ground state.", "The ground state's Fermi level lies about 0.3 eV above a gap of about 2.3 eV, with 1 electron between them for every 18 atoms.", "The crystal comes out as a metal with its U, which suits insulators: a U favours moments, and an order of charges or orbitals that would open a gap can be missed."]}, "run_times": {"this_property": ["r²SCAN+U relaxation in a fixed cell, 7 runs (18 atoms, 432 k-points, spin-polarised): from 90 s (6 steps) to 5.0 min (19 steps) on 16 vCPUs (AMD EPYC), summing to 15 min."]}}